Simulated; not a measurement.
{"formula": "C9H12N2O4", "space_group": "Cc", "property": "band gap", "method": {"name": "HSE06, without phonons or spin–orbit coupling, but for the values that name the coupling", "program": "dft", "known_error": "In our tests on crystals of molecules or rare-gas atoms, HSE06's gap was 2 to 4.6 eV narrower than our G₀W₀'s and 3.8 narrower than one measured band gap, though 0.3 above one edge of absorption."}, "notes": ["Coordinates of k are in the reciprocal axes of the conventional cell."], "caution": "The crystal's structure or ground state is in some doubt; see the notes after the results.", "values": {"band_gap_eV": 6.11, "gap_type": "indirect", "valence_top_at": "zone-boundary point k = (0.5, 0.5, −0.5)", "conduction_bottom_at": "zone-boundary point k = (1, 0, 0)", "least_direct_gap_eV": 6.15, "least_direct_gap_at": "zone-boundary point k = (1, 0, 0)", "band_gap_with_spin_orbit_eV": 6.1}, "structure": {"cell": {"a": 14.014, "b": 8.968, "c": 9.956, "beta": 127.9}, "sites": [["C", "4a", -0.0044, 0.0141, 0.0172], ["C", "4a", 0, 0.2282, 0.5], ["C", "4a", 0.0394, 0.3081, 0.6615], ["C", "4a", 0.0846, 0.098, 0.5302], ["C", "4a", 0.1864, 0.327, 0.2207], ["C", "4a", 0.2506, 0.2592, 0.3755], ["C", "4a", 0.2977, 0.1519, 0.2235], ["C", "4a", 0.3999, 0.3891, 0.9448], ["C", "4a", 0.4718, 0.1635, 0.8653], ["H", "4a", 0.0262, 0.053, 0.1417], ["H", "4a", 0.035, 0.4906, 0.308], ["H", "4a", 0.0898, 0.0867, 0.4256], ["H", "4a", 0.1219, 0.4168, 0.1684], ["H", "4a", 0.1753, 0.1056, 0.65], ["H", "4a", 0.1764, 0.2745, -0.0003], ["H", "4a", 0.2543, 0.2782, 0.4851], ["H", "4a", 0.3361, 0.0769, 0.1835], ["H", "4a", 0.3334, 0.3911, 0.8065], ["H", "4a", 0.376, 0.0767, 0.4708], ["H", "4a", 0.3524, 0.3762, -0.001], ["H", "4a", 0.4715, 0.3897, 0.4348], ["O", "4a", 0.0617, 0.4286, 0.4137], ["O", "4a", 0.1147, 0.2469, 0.8014], ["O", "4a", 0.376, 0.1622, 0.7214], ["O", "4a", 0.4871, 0.0677, 0.1412], ["N", "4a", 0.2177, 0.2589, 0.1294], ["N", "4a", 0.3192, 0.1502, 0.374]], "relaxed_in": "r²SCAN+rVV10", "starting_structure": "a measured one from the Crystallography Open Database"}, "ground_state": {"method": "r²SCAN+rVV10", "program": "dft", "energy_above_hull_meV_per_atom": 191, "band_gap_eV": 4.86, "magnetic_order": "none"}, "notes_on_the_results": {"notes": ["The gap with spin–orbit coupling is HSE06's, less the 0.01 eV that the coupling takes from the gap in r²SCAN on this structure.", "The remaining notes are on the crystal's structure and ground state.", "Its volume ends 7% smaller and its cell's a ends 6% shorter than in the measured structure from which it began. The calculation leaves out thermal and zero-point expansion."]}, "run_times": {"this_property": ["HSE06 single point with band energies (54 atoms, 16 k-points, bands at 3 k-points): 33 s on 16 vCPUs (Intel Xeon).", "r²SCAN single point, 2 runs (54 atoms): 13 s (24 k-points) and 23 s (84 k-points) on 16 vCPUs (Intel Xeon).", "r²SCAN single point with band energies, 2 runs (54 atoms, 24 k-points): 16 s (bands at 10 k-points) and 43 s (bands at 64 k-points) on 16 vCPUs (Intel Xeon).", "r²SCAN+SOC single point with band energies (54 atoms, 24 k-points, with a search for the band edges over many further k-points): 2.6 min on 16 vCPUs (Intel Xeon).", "Together these used 76 vCPU-minutes.", "Of these, the runs added for a study of the band edges with spin–orbit coupling (methods run: r²SCAN, r²SCAN+SOC) used 67 vCPU-minutes.", "A calculation may also rest on runs that weren't added for it."]}}